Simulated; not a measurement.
{"formula": "BeSeO3·H2O", "space_group": "P2_12_12_1", "property": "lattice thermal conductivity", "of": {"temperature_K": 300}, "method": {"name": "the phonons' Boltzmann equation with three-phonon, four-phonon and isotope scattering, and wave-like tunnelling between branches, on forces from r²SCAN", "program": "The DFT code, and phono3py 4.13, with our own scripts for the force constants, the four-phonon rates and the isotopes' scattering", "known_error": "In our test of r²SCAN near 300 K on 44 crystals that are bonded in three dimensions, it lay typically 13% above single crystals' measured values and 50% above polycrystals', and one in ten was off by a factor of 2. None of those was a metal or a magnet, or held hydrogen. Our first tests had four-phonon rates from the quartic constants alone. With this record's method, on r²SCAN's or r²SCAN+rVV10's forces from the DFT code, 68 crystals' conductivities near 300 K lay a median of 12% above their measured values, and missed them by a factor of 1.3 on average. Most of those have no molecular ion."}, "notes": ["The crystal is taken as perfectly ordered, and any mixing of its elements on one kind of site, as in a solid solution, would usually lower the conductivity, and greatly if their masses differ widely.", "The conductivity is a mean over directions, for the perfect lattice as it is at 0 K, whether or not that survives to this temperature.", "The force constants were fitted to the forces in 70 randomly displaced supercells, with Born charges found by perturbation theory with r²SCAN.", "The strongest bonds set the cubic forces' share, which says little of a loosely held atom.", "The carriers' medians are weighted by the heat that each mode carries, and that of the free path needn't be the product of the other two. These medians follow whichever modes still carry the heat, so more scattering can raise them.", "Branches are counted from the lowest at each wavevector.", "The phonons' mesh has 175 wavevectors, and a listed mode's share of the heat is that of all its equivalent wavevectors together. The modes nearest Γ also stand for the longer waves that the mesh misses, so their shares, and those of the lowest frequencies, depend on the mesh.", "Tunnelling between branches is in the conductivity, and is left out of the shares of the heat and of the medians.", "Hydrogen's zero-point motion is large, and its effect on the force constants is left out. In our test, r²SCAN gave LiH 1.5 times its measured conductivity, and NaH 3 times a pressed pellet's.", "An element's sites are numbered in the order in which the structure lists them.", "Wavevectors q are in the reciprocal axes of the conventional cell.", "The remaining notes are on the crystal's structure and ground state.", "The gap in r²SCAN is typically 20 to 30% too narrow, by our tests."], "values": {"conductivity_W_per_m_K": 2.5, "conductivity_by_axis_W_per_m_K": {"a": 1.8, "b": 2.9, "c": 2.9}, "isotopically_pure_conductivity_W_per_m_K": 2.6, "conductivity_in_100_nm_grains_W_per_m_K": 2.1, "conductivity_by_axis_within_one_100_nm_grain_W_per_m_K": {"a": 1.4, "b": 2.5, "c": 2.3}, "frequency_below_which_heat_is_carried_in_100_nm_grains_cm-1": {"50%": 58, "90%": 263}, "percent_of_heat_by_the_lowest_three_branches_in_100_nm_grains": 64, "lattice_thermal_diffusivity_mm2_per_s": 1.1, "isochoric_heat_capacity_MJ_per_m3_K": 2.28, "heat_carriers": {"median_free_path_nm": null, "median_speed_km_per_s": 2.4, "median_lifetime_ps": null, "percent_of_heat_capacity_that_carries_half_the_heat": null}, "frequency_below_which_heat_is_carried_cm-1": {"50%": 51, "90%": 224}, "percent_of_heat_by_frequency_cm-1": {"0 to 50": 47, "50 to 100": 32, "100 to 150": 6, "150 to 200": 4, "200 to 250": 2, "250 to 300": 3, "300 to 350": 2, "over 350": 4}, "percent_of_heat_by_branch": {"1": 32, "2": 22, "3": 17, "4": 4, "5": 2, "6": 2, "7 to 96": 22}, "modes_that_carry_the_most_heat": [{"branch": 1, "at": "q = (1/7, 0, 1/5)", "equivalent_wavevectors": 4, "frequency_cm-1": 22, "speed_km_per_s": 2.4, "lifetime_ps": null, "percent_of_heat": null}, {"branch": 1, "at": "q = (1/7, 1/5, 1/5)", "equivalent_wavevectors": 8, "frequency_cm-1": 34, "speed_km_per_s": 2.6, "lifetime_ps": null, "percent_of_heat": null}, {"branch": 3, "at": "q = (1/7, 0, 0)", "equivalent_wavevectors": 2, "frequency_cm-1": 30, "speed_km_per_s": 3.4, "lifetime_ps": null, "percent_of_heat": null}, {"branch": 1, "at": "q = (0, 1/5, 0)", "equivalent_wavevectors": 2, "frequency_cm-1": 24, "speed_km_per_s": 2.7, "lifetime_ps": null, "percent_of_heat": null}, {"branch": 2, "at": "q = (0, 0, 1/5)", "equivalent_wavevectors": 2, "frequency_cm-1": 30, "speed_km_per_s": 3.2, "lifetime_ps": null, "percent_of_heat": null}, {"branch": 2, "at": "q = (0, 1/5, 0)", "equivalent_wavevectors": 2, "frequency_cm-1": 31, "speed_km_per_s": 3.4, "lifetime_ps": null, "percent_of_heat": null}, {"branch": 2, "at": "q = (1/7, 0, 0)", "equivalent_wavevectors": 2, "frequency_cm-1": 27, "speed_km_per_s": 3.1, "lifetime_ps": null, "percent_of_heat": null}, {"branch": 2, "at": "q = (1/7, 1/5, 1/5)", "equivalent_wavevectors": 8, "frequency_cm-1": 47, "speed_km_per_s": 2.8, "lifetime_ps": null, "percent_of_heat": null}], "heat_capacity_weighted_anharmonic_linewidth_percent_of_frequency": 2.4, "cubic_forces_at_classical_thermal_displacements_percent_of_harmonic": 16, "four_phonon_percent_of_heat_carrying_phonons_scattering": 7, "tunnelling_percent_of_conductivity": 14}, "structure": {"cell": {"a": 5.593, "b": 7.524, "c": 7.819}, "sites": [["Be", "4a", 0.114, 0.2383, 0.2323], ["H", "4a", 0.1325, 0.5918, 0.5588], ["H", "4a", 0.2269, 0.5381, 0.1845], ["Se", "4a", 0.2077, 0.0842, 0.5764], ["O", "4a", 0.091, 0.0874, 0.0836], ["O", "4a", 0.1614, 0.767, 0.2117], ["O", "4a", 0.21, 0.8302, 0.8841], ["O", "4a", 0.2336, 0.4152, 0.142]], "relaxed_in": "r²SCAN", "starting_structure": "a calculated one from the Materials Project"}, "ground_state": {"method": "r²SCAN", "program": "dft", "energy_above_hull_meV_per_atom": 0, "magnetic_order": "none"}, "notes_on_the_results": {"notes": ["The isotopes' scattering is by Tamura's formula, with each atom's density of modes from our own sum over 10,416 wavevectors, in place of phono3py's widths.", "The four-phonon rates are our own sum of the golden rule. Beside the quartic constants, their amplitude has the cubic ones in second order, which cancel much of the quartic term where stiff bonds swing.", "Resonances, which the three-phonon rates already count, are subtracted from the four-phonon ones, and a rate that then falls below zero is set to zero.", "In a piezoelectric crystal single modes' lifetimes are sensitive to the dynamical quadrupoles, which are left out. So the listed modes have no lifetimes or shares of the heat, and only the speed is given for the carriers.", "The conductivity would be 7% higher without four-phonon scattering, and unchanged in the relaxation-time approximation.", "Our own correction for the longest sound waves, which phono3py's mesh samples poorly, gives 15% of the conductivity.", "The grains' walls are taken to scatter every phonon. The conductivity in grains includes 0.36 W/(m K) of tunnelling, which was calculated again with the walls' scattering added to the modes' widths. The values by axis within one grain include tunnelling.", "Tunnelling isn't calculated again for the mean values without four-phonon scattering and with one isotope of each element, but is held at 0.36 W/(m K).", "By the fitted force constants, the lowest optical mode at Γ is 67 cm⁻¹, with 53% of its kinetic energy on Se and 46% on O (20% on O3 and 15% on O2); and the lowest mode of the waves that double the cell, at q = (1/2, 0, 1/2), is 58 cm⁻¹, with 47% of its kinetic energy on Se and 46% on O (18% on O4 and 11% on O2). A mode can be low because its atoms are heavy, so these shares needn't show which atom is held most loosely.", "A separate calculation of its harmonic spectrum, by frozen waves, found no imaginary mode at its own wavevectors."]}, "run_times": {"this_property": ["Drawing of randomly displaced supercells: 4 s on 4 vCPUs (AMD EPYC).", "r²SCAN single point, 74 runs: from 7 s (96 atoms, 4 k-points) to 29 s (160 atoms, 2×2×2 k-mesh) on 16 vCPUs (AMD EPYC), summing to 16 min.", "r²SCAN DFPT permittivity and Born charges with their ground state (32 atoms, 36 k-points, further k-points of its own for the field's response): 14 s on 16 vCPUs (AMD EPYC).", "phono3py and our own script, phonon Boltzmann transport with three-phonon scattering and randomly sampled four-phonon processes, after a fit of force constants to given forces (32 atoms, 175 three-phonon q-points): 21 min on 16 vCPUs (AMD EPYC).", "Together these used 9.9 vCPU-hours."]}}